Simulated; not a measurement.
{"formula": "C4H10N4S2", "space_group": "P2_1/c", "property": "spin–orbit splittings at the band edges", "method": {"name": "r²SCAN with spin–orbit coupling", "program": "dft", "known_error": "In our tests on 11 semiconductors with no atom heavier than tellurium, r²SCAN's split-off energies were typically 5% under the measured ones (in Carrier and Wei, arXiv:cond-mat/0403409), while its gaps are usually too narrow, and its spin splittings have had only one test against measurement (Sakano et al., arXiv:1205.3005)."}, "notes": ["The bands, and so the gap, were made self-consistent with spin–orbit coupling, with no atom moved.", "The crystal has an inversion, which with time reversal keeps every level twofold, so no band's spins are split.", "Coordinates of k are in the reciprocal axes of the conventional cell.", "The remaining notes are on the crystal's structure and ground state.", "In a crystal of molecules, the gap in r²SCAN+rVV10 was typically 35 to 45% narrower than by G₀W₀ in our tests."], "structure": {"cell": {"a": 6.994, "b": 7.68, "c": 16.025, "beta": 102.2}, "sites": [["C", "4e", 0.0393, 0.0911, 0.0108], ["C", "4e", 0.0644, 0.5866, 0.1574], ["C", "4e", 0.4294, 0.0511, 0.4664], ["C", "4e", 0.4497, 0.5234, 0.3619], ["H", "4e", 0.0527, 0.688, 0.5283], ["H", "4e", 0.0903, 0.2574, 0.1157], ["H", "4e", 0.0991, 0.621, 0.3869], ["H", "4e", 0.1335, 0.0459, 0.1411], ["H", "4e", 0.1883, 0.1026, 1.0005], ["H", "4e", 0.2792, 0.0358, 0.4746], ["H", "4e", 0.3468, 0.057, 0.3348], ["H", "4e", 0.3995, 0.6452, 0.8749], ["H", "4e", 0.4185, 0.0044, 0.6297], ["H", "4e", 0.4667, 0.1893, 0.4691], ["N", "4e", 0.0416, 0.13, 0.1013], ["N", "4e", 0.1501, 0.0161, 0.6243], ["N", "4e", 0.3593, 0.6272, 0.392], ["N", "4e", 0.4399, 0.5142, 0.8806], ["S", "4e", 0.0553, 0.2305, 0.2998], ["S", "4e", 0.4224, 0.6184, 0.6779]], "relaxed_in": "r²SCAN+rVV10", "starting_structure": "a measured one from the Crystallography Open Database"}, "values": {"r²SCAN_gap_without_the_coupling_eV": 4.9, "r²SCAN_gap_with_the_coupling_eV": 4.9, "valence_top_at": "near k = (0.5, 0.17, 0)", "conduction_bottom_at": "near k = (0, 0.29, 0)", "valence_spin_splitting_meV": 0, "valence_spin_splitting_coefficient_α_eV_Å": 0, "conduction_spin_splitting_meV": 0, "conduction_spin_splitting_coefficient_α_eV_Å": 0}, "ground_state": {"method": "r²SCAN+rVV10", "program": "dft", "energy_above_hull_meV_per_atom": 115, "magnetic_order": "none"}, "notes_on_the_results": {"notes": ["Without the coupling, neither edge is a threefold level that lies clear of the other bands, so no split-off energy is given."]}, "run_times": {"this_property": ["r²SCAN single point, 2 runs (80 atoms): 17 s (12 k-points) and 21 s (48 k-points) on 16 vCPUs (Intel Xeon).", "r²SCAN single point with band energies, 2 runs (80 atoms, 12 k-points): 46 s (bands at 60 k-points) and 50 s (bands at 48 k-points) on 16 vCPUs (Intel Xeon).", "r²SCAN+SOC single point with band energies (80 atoms, 12 k-points, with a search for the band edges over many further k-points): 47 s on 16 vCPUs (Intel Xeon).", "Together these used 48 vCPU-minutes."]}}